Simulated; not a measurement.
{"material": "amorphous Be₀.₉Lu₀.₁O₀.₆₄N₀.₂₇ on GaN", "family": "amorphous insulators on GaN and silicon carbide", "design": {"channel": "GaN", "host": "Be", "guest": "Lu", "share": 0.1, "nitrogen": 0.3}, "what": "one periodic stack of amorphous Be₀.₉Lu₀.₁O₀.₆₄N₀.₂₇ and GaN(0001), with two interfaces", "formula": "Be72Ga120Lu8H18N144O57", "method": "Quenched from the melt with the learned potential PET-MAD, and partly relaxed in r²SCAN with the channel's inner planes held. The barriers use this stack's line-up, HSE06 edges for the channel, and dielectric-dependent PBE0 edges for the vibrating glass. The channel is two mirrored halves, whose backs are capped with hydrogen and face each other across a gap.", "check_against_measurements": {"summary": "Barriers for holes were compared with 18 photoemission values from three groups, mostly of simple oxides on GaN. A change of insulator within one group's values was 0.63 eV off, against 1.03 eV for predicting no change, but among the metal oxides alone it was hardly better than predicting no change. Barriers for electrons failed the same check (1.6 eV off, no better than no change), and oxynitrides, the interface's own dipole and the other properties are unchecked.", "properties": {"barrier for holes": {"bar": "missed, with an error in a change of 0.63 eV, where 0.5 was allowed and predicting no change gives 1.03", "least_change_taken_as_resolved": "0.65 eV"}}, "failed": {"barrier for electrons": "an error in a change of 1.63 eV, against a bar of 0.50 and 1.60 for predicting no change"}}, "known_limit": "Against 12 measured cases on GaN and SiC, ten of this method's conduction edges were within about 0.8 eV, as often high as low. MgO's was about 3 eV too low, and that of an oxide of Al and Ti 1.5 eV too high. So a change in the barrier for electrons between insulators was no better than predicting none.", "caveats": ["By our own rule, a cell is partly crystallised if its cations' strongest Bragg peak is over half a perfect crystal's. Glassy ones have 0.15 to 0.4 of it, and some lie between.", "The hybrid's gaps of these glasses can miss those of real films by about 2 eV either way. Silica's is 9.9 eV against a measured 8.9 (Afanas'ev and Stesmans, 2000), and MgO's barriers on GaN are 2.3 eV for holes and 0.1 for electrons, against a measured 1.2 and 2.8 (Supardan and colleagues, 2019)."], "quench_ps": 14.4, "partly_crystallised": false, "strongest_bragg_peak_of_the_cations": 0.138, "barriers_ev": {"electrons": 2.236, "holes": 0.342}, "r2scan_gap_at_one_k_point_ev": 1.722, "largest_force_left_ev_angstrom": 0.071, "structure_from_learned_potential": {"lattice_angstrom": [[9.567, 5.524, 0.0], [-9.567, 5.524, 0.0], [0.0, 0.0, 44.667]], "sites_fractional": [["Ga", 0.0055, 0.4989, 0.6269], ["Ga", 0.1685, 0.8342, 0.6291], ["Ga", 0.0045, 0.0047, 0.6271], ["Ga", 0.165, 0.3288, 0.6275], ["Ga", 0.3436, 0.6716, 0.6294], ["Ga", 0.337, 0.1706, 0.6324], ["Ga", 0.4963, 0.4971, 0.627], ["Ga", 0.672, 0.8371, 0.6263], ["Ga", 0.5095, 0.0056, 0.6304], ["Ga", 0.6746, 0.3421, 0.6261], ["Ga", 0.8315, 0.6723, 0.6223], ["Ga", 0.8392, 0.1713, 0.6251], ["N", 0.1734, 0.6701, 0.6152], ["N", 0.3378, 0.0022, 0.617], ["N", 0.172, 0.1657, 0.6131], ["N", 0.3316, 0.5002, 0.6135], ["N", 0.5059, 0.8387, 0.6133], ["N", 0.5021, 0.3336, 0.6141], ["N", 0.6604, 0.6656, 0.6124], ["N", 0.8381, 0.0016, 0.6121], ["N", 0.6711, 0.1727, 0.6133], ["N", 0.8425, 0.5077, 0.6128], ["N", 0.0057, 0.838, 0.613], ["N", 0.0033, 0.335, 0.6117], ["Ga", 0.1682, 0.6675, 0.5706], ["Ga", 0.3344, 0.0012, 0.5716], ["Ga", 0.168, 0.1668, 0.5701], ["Ga", 0.3325, 0.5001, 0.5701], ["Ga", 0.5003, 0.8342, 0.5701], ["Ga", 0.4989, 0.3324, 0.5703], ["Ga", 0.6644, 0.6664, 0.5688], ["Ga", 0.8342, 1.0, 0.5691], ["Ga", 0.6664, 0.1666, 0.5698], ["Ga", 0.8347, 0.5, 0.5691], ["Ga", 0.0024, 0.8354, 0.5693], ["Ga", 0.0009, 0.3335, 0.5689], ["N", 0.0, 0.5, 0.5557], ["N", 0.1667, 0.8333, 0.5557], ["N", 0.0, 0.0, 0.5557], ["N", 0.1667, 0.3333, 0.5557], ["N", 0.3333, 0.6667, 0.5557], ["N", 0.3333, 0.1667, 0.5557], ["N", 0.5, 0.5, 0.5557], ["N", 0.6667, 0.8333, 0.5557], ["N", 0.5, 0.0, 0.5557], ["N", 0.6667, 0.3333, 0.5557], ["N", 0.8333, 0.6667, 0.5557], ["N", 0.8333, 0.1667, 0.5557], ["Ga", 0.0, 0.5, 0.5119], ["Ga", 0.1667, 0.8333, 0.5119], ["Ga", 0.0, 0.0, 0.5119], ["Ga", 0.1667, 0.3333, 0.5119], ["Ga", 0.3333, 0.6667, 0.5119], ["Ga", 0.3333, 0.1667, 0.5119], ["Ga", 0.5, 0.5, 0.5119], ["Ga", 0.6667, 0.8333, 0.5119], ["Ga", 0.5, 0.0, 0.5119], ["Ga", 0.6667, 0.3333, 0.5119], ["Ga", 0.8333, 0.6667, 0.5119], ["Ga", 0.8333, 0.1667, 0.5119], ["N", 0.1667, 0.6667, 0.4975], ["N", 0.3333, 1.0, 0.4975], ["N", 0.1667, 0.1667, 0.4975], ["N", 0.3333, 0.5, 0.4975], ["N", 0.5, 0.8333, 0.4975], ["N", 0.5, 0.3333, 0.4975], ["N", 0.6667, 0.6667, 0.4975], ["N", 0.8333, 1.0, 0.4975], ["N", 0.6667, 0.1667, 0.4975], ["N", 0.8333, 0.5, 0.4975], ["N", 0.0, 0.8333, 0.4975], ["N", 1.0, 0.3333, 0.4975], ["Ga", 0.1667, 0.6667, 0.4537], ["Ga", 0.3333, 1.0, 0.4537], ["Ga", 0.1667, 0.1667, 0.4537], ["Ga", 0.3333, 0.5, 0.4537], ["Ga", 0.5, 0.8333, 0.4537], ["Ga", 0.5, 0.3333, 0.4537], ["Ga", 0.6667, 0.6667, 0.4537], ["Ga", 0.8333, 1.0, 0.4537], ["Ga", 0.6667, 0.1667, 0.4537], ["Ga", 0.8333, 0.5, 0.4537], ["Ga", 0.0, 0.8333, 0.4537], ["Ga", 1.0, 0.3333, 0.4537], ["N", 0.0, 0.5, 0.4394], ["N", 0.1667, 0.8333, 0.4394], ["N", 0.0, 0.0, 0.4394], ["N", 0.1667, 0.3333, 0.4394], ["N", 0.3333, 0.6667, 0.4394], ["N", 0.3333, 0.1667, 0.4394], ["N", 0.5, 0.5, 0.4394], ["N", 0.6667, 0.8333, 0.4394], ["N", 0.5, 0.0, 0.4394], ["N", 0.6667, 0.3333, 0.4394], ["N", 0.8333, 0.6667, 0.4394], ["N", 0.8333, 0.1667, 0.4394], ["Ga", 0.0, 0.5, 0.3956], ["Ga", 0.1667, 0.8333, 0.3956], ["Ga", 0.0, 0.0, 0.3956], ["Ga", 0.1667, 0.3333, 0.3956], ["Ga", 0.3333, 0.6667, 0.3956], ["Ga", 0.3333, 0.1667, 0.3956], ["Ga", 0.5, 0.5, 0.3956], ["Ga", 0.6667, 0.8333, 0.3956], ["Ga", 0.5, 0.0, 0.3956], ["Ga", 0.6667, 0.3333, 0.3956], ["Ga", 0.8333, 0.6667, 0.3956], ["Ga", 0.8333, 0.1667, 0.3956], ["N", 0.1667, 0.6667, 0.3812], ["N", 0.3333, 1.0, 0.3812], ["N", 0.1667, 0.1667, 0.3812], ["N", 0.3333, 0.5, 0.3812], ["N", 0.5, 0.8333, 0.3812], ["N", 0.5, 0.3333, 0.3812], ["N", 0.6667, 0.6667, 0.3812], ["N", 0.8333, 1.0, 0.3812], ["N", 0.6667, 0.1667, 0.3812], ["N", 0.8333, 0.5, 0.3812], ["N", 0.0, 0.8333, 0.3812], ["N", 1.0, 0.3333, 0.3812], ["H", 0.3333, 1.0, 0.3584], ["H", 0.1667, 0.1667, 0.3584], ["H", 0.3333, 0.5, 0.3584], ["H", 0.5, 0.8333, 0.3584], ["H", 0.6667, 0.6667, 0.3584], ["H", 0.6667, 0.1667, 0.3584], ["H", 0.8333, 0.5, 0.3584], ["H", 0.0, 0.8333, 0.3584], ["H", 1.0, 0.3333, 0.3584], ["Ga", 0.9998, 0.4988, 0.9967], ["Ga", 0.1637, 0.8215, 0.0007], ["Ga", 0.0076, 0.9956, 0.999], ["Ga", 0.158, 0.3256, 0.0007], ["Ga", 0.3333, 0.6621, 0.9989], ["Ga", 0.3332, 0.1616, 0.0082], ["Ga", 0.4968, 0.4962, 0.002], ["Ga", 0.6725, 0.8359, 0.0], ["Ga", 0.4978, 0.0026, 0.9989], ["Ga", 0.6691, 0.3249, 0.0002], ["Ga", 0.8248, 0.6537, 0.0032], ["Ga", 0.8325, 0.1599, 0.9981], ["N", 0.1678, 0.6578, 0.0147], ["N", 0.3297, 0.9936, 0.0157], ["N", 0.1678, 0.1647, 0.0156], ["N", 0.3281, 0.4927, 0.0141], ["N", 0.5009, 0.8337, 0.012], ["N", 0.5027, 0.3299, 0.0139], ["N", 0.6628, 0.6647, 0.0149], ["N", 0.8417, 0.9993, 0.0143], ["N", 0.6657, 0.1595, 0.0146], ["N", 0.8313, 0.4925, 0.0154], ["N", 0.9951, 0.8227, 0.0143], ["N", 0.9949, 0.331, 0.0137], ["Ga", 0.1662, 0.6643, 0.0579], ["Ga", 0.3331, 0.9973, 0.0594], ["Ga", 0.1649, 0.1664, 0.0594], ["Ga", 0.3318, 0.4994, 0.0581], ["Ga", 0.4999, 0.8334, 0.0572], ["Ga", 0.5025, 0.3345, 0.0591], ["Ga", 0.6668, 0.6676, 0.0587], ["Ga", 0.8348, 0.0008, 0.0578], ["Ga", 0.6671, 0.1656, 0.058], ["Ga", 0.8343, 0.4989, 0.0586], ["Ga", 0.9997, 0.8325, 0.0582], ["Ga", 0.9984, 0.3336, 0.0574], ["N", 0.0, 0.5, 0.0725], ["N", 0.1667, 0.8333, 0.0725], ["N", 0.0, 0.0, 0.0725], ["N", 0.1667, 0.3333, 0.0725], ["N", 0.3333, 0.6667, 0.0725], ["N", 0.3333, 0.1667, 0.0725], ["N", 0.5, 0.5, 0.0725], ["N", 0.6667, 0.8333, 0.0725], ["N", 0.5, 0.0, 0.0725], ["N", 0.6667, 0.3333, 0.0725], ["N", 0.8333, 0.6667, 0.0725], ["N", 0.8333, 0.1667, 0.0725], ["Ga", 0.0, 0.5, 0.1163], ["Ga", 0.1667, 0.8333, 0.1163], ["Ga", 0.0, 0.0, 0.1163], ["Ga", 0.1667, 0.3333, 0.1163], ["Ga", 0.3333, 0.6667, 0.1163], ["Ga", 0.3333, 0.1667, 0.1163], ["Ga", 0.5, 0.5, 0.1163], ["Ga", 0.6667, 0.8333, 0.1163], ["Ga", 0.5, 0.0, 0.1163], ["Ga", 0.6667, 0.3333, 0.1163], ["Ga", 0.8333, 0.6667, 0.1163], ["Ga", 0.8333, 0.1667, 0.1163], ["N", 0.1667, 0.6667, 0.1306], ["N", 0.3333, 1.0, 0.1306], ["N", 0.1667, 0.1667, 0.1306], ["N", 0.3333, 0.5, 0.1306], ["N", 0.5, 0.8333, 0.1306], ["N", 0.5, 0.3333, 0.1306], ["N", 0.6667, 0.6667, 0.1306], ["N", 0.8333, 1.0, 0.1306], ["N", 0.6667, 0.1667, 0.1306], ["N", 0.8333, 0.5, 0.1306], ["N", 0.0, 0.8333, 0.1306], ["N", 1.0, 0.3333, 0.1306], ["Ga", 0.1667, 0.6667, 0.1744], ["Ga", 0.3333, 1.0, 0.1744], ["Ga", 0.1667, 0.1667, 0.1744], ["Ga", 0.3333, 0.5, 0.1744], ["Ga", 0.5, 0.8333, 0.1744], ["Ga", 0.5, 0.3333, 0.1744], ["Ga", 0.6667, 0.6667, 0.1744], ["Ga", 0.8333, 1.0, 0.1744], ["Ga", 0.6667, 0.1667, 0.1744], ["Ga", 0.8333, 0.5, 0.1744], ["Ga", 0.0, 0.8333, 0.1744], ["Ga", 1.0, 0.3333, 0.1744], ["N", 0.0, 0.5, 0.1888], ["N", 0.1667, 0.8333, 0.1888], ["N", 0.0, 0.0, 0.1888], ["N", 0.1667, 0.3333, 0.1888], ["N", 0.3333, 0.6667, 0.1888], ["N", 0.3333, 0.1667, 0.1888], ["N", 0.5, 0.5, 0.1888], ["N", 0.6667, 0.8333, 0.1888], ["N", 0.5, 0.0, 0.1888], ["N", 0.6667, 0.3333, 0.1888], ["N", 0.8333, 0.6667, 0.1888], ["N", 0.8333, 0.1667, 0.1888], ["Ga", 0.0, 0.5, 0.2326], ["Ga", 0.1667, 0.8333, 0.2326], ["Ga", 0.0, 0.0, 0.2326], ["Ga", 0.1667, 0.3333, 0.2326], ["Ga", 0.3333, 0.6667, 0.2326], ["Ga", 0.3333, 0.1667, 0.2326], ["Ga", 0.5, 0.5, 0.2326], ["Ga", 0.6667, 0.8333, 0.2326], ["Ga", 0.5, 0.0, 0.2326], ["Ga", 0.6667, 0.3333, 0.2326], ["Ga", 0.8333, 0.6667, 0.2326], ["Ga", 0.8333, 0.1667, 0.2326], ["N", 0.1667, 0.6667, 0.2469], ["N", 0.3333, 1.0, 0.2469], ["N", 0.1667, 0.1667, 0.2469], ["N", 0.3333, 0.5, 0.2469], ["N", 0.5, 0.8333, 0.2469], ["N", 0.5, 0.3333, 0.2469], ["N", 0.6667, 0.6667, 0.2469], ["N", 0.8333, 1.0, 0.2469], ["N", 0.6667, 0.1667, 0.2469], ["N", 0.8333, 0.5, 0.2469], ["N", 0.0, 0.8333, 0.2469], ["N", 1.0, 0.3333, 0.2469], ["H", 0.3333, 1.0, 0.2697], ["H", 0.1667, 0.1667, 0.2697], ["H", 0.3333, 0.5, 0.2697], ["H", 0.5, 0.8333, 0.2697], ["H", 0.6667, 0.6667, 0.2697], ["H", 0.6667, 0.1667, 0.2697], ["H", 0.8333, 0.5, 0.2697], ["H", 0.0, 0.8333, 0.2697], ["H", 1.0, 0.3333, 0.2697], ["N", 0.9118, 0.8434, 0.8955], ["Be", 0.7349, 0.2296, 0.9418], ["N", 0.3418, 0.9176, 0.7624], ["N", 0.4171, 0.1172, 0.8344], ["O", 0.7072, 0.8683, 0.669], ["O", 0.5779, 0.3974, 0.8568], ["Be", 0.6578, 0.7284, 0.7857], ["O", 0.3328, 0.3152, 0.8285], ["Be", 0.1801, 0.2896, 0.8391], ["Be", 0.4762, 0.8553, 0.685], ["O", 0.8154, 0.9977, 0.8043], ["Be", 0.7421, 0.99, 0.9418], ["Be", 0.4054, 0.701, 0.8096], ["Be", 0.1281, 0.1566, 0.9449], ["N", 0.1623, 0.3411, 0.8703], ["Be", 0.7489, 0.0938, 0.8951], ["Be", 0.633, 0.9491, 0.7406], ["Be", 0.7793, 0.4136, 0.8], ["Be", 0.9404, 0.7359, 0.811], ["Be", 0.3343, 0.2135, 0.7125], ["N", 0.6579, 0.8342, 0.757], ["Lu", 0.8306, 0.1656, 0.8275], ["Be", 0.7048, 0.0117, 0.6715], ["O", 0.5681, 0.7593, 0.8103], ["N", 0.1473, 0.3047, 0.6693], ["Be", 0.1174, 0.7314, 0.8481], ["O", 0.3613, 0.6066, 0.7523], ["Be", 0.656, 0.1618, 0.7706], ["O", 0.6998, 0.3779, 0.6668], ["Be", 0.5675, 0.7321, 0.8478], ["Be", 0.9018, 0.7065, 0.7256], ["O", 0.6384, 0.5759, 0.9103], ["Be", 0.1074, 0.6672, 0.9425], ["Be", 0.9121, 0.4572, 0.6934], ["O", 0.3449, 0.6391, 0.9573], ["N", 0.1737, 0.6547, 0.9095], ["Lu", 0.2704, 0.5704, 0.8709], ["Be", 0.2255, 0.787, 0.7858], ["O", 0.8532, 0.5981, 0.754], ["Be", 0.3112, 0.3408, 0.6785], ["N", 0.9823, 0.5225, 0.9549], ["N", 0.6686, 0.3176, 0.7715], ["O", 0.471, 0.5533, 0.8618], ["O", 0.1197, 0.6187, 0.766], ["O", 0.4784, 0.051, 0.9595], ["O", 0.0998, 0.5837, 0.8432], ["Be", 0.0354, 0.105, 0.7352], ["N", 0.3875, 0.695, 0.6712], ["Be", 0.2609, 0.63, 0.6944], ["O", 0.5597, 0.6511, 0.7135], ["Lu", 0.8655, 0.8146, 0.94], ["Be", 0.2826, 0.0071, 0.8529], ["O", 0.9959, 0.0019, 0.6704], ["O", 0.701, 0.9375, 0.9053], ["N", 0.1672, 0.3501, 0.7628], ["O", 0.2584, 0.8559, 0.8626], ["Be", 0.5008, 0.544, 0.8953], ["O", 0.1617, 0.0973, 0.7198], ["O", 0.4367, 0.178, 0.7302], ["O", 0.6662, 0.2117, 0.8497], ["Be", 0.9409, 0.4729, 0.849], ["O", 0.4684, 0.4904, 0.6693], ["O", 0.822, 0.3449, 0.7171], ["Be", 0.8328, 0.2107, 0.7254], ["Be", 0.0835, 0.2105, 0.7826], ["Be", 0.3857, 0.5331, 0.9454], ["O", 0.993, 0.7625, 0.8459], ["O", 0.4994, 0.8563, 0.7209], ["Be", 0.0032, 0.4903, 0.9097], ["O", 0.1158, 0.8047, 0.6712], ["Be", 0.011, 0.2767, 0.8847], ["Be", 0.9817, 0.2754, 0.9447], ["O", 0.8922, 0.3815, 0.8162], ["Be", 0.5325, 0.0478, 0.9256], ["Be", 0.3679, 0.8561, 0.7341], ["N", 0.4199, 0.88, 0.9179], ["O", 0.0816, 0.798, 0.7899], ["O", 0.0136, 0.4696, 0.6682], ["N", 0.337, 0.7974, 0.8111], ["N", 0.3193, 0.1893, 0.6742], ["O", 0.7125, 0.8573, 0.9589], ["Be", 0.2377, 0.3358, 0.9005], ["Be", 0.3188, 0.7169, 0.9302], ["N", 0.1698, 0.4832, 0.7139], ["Lu", 0.3842, 0.4399, 0.7847], ["N", 0.4695, 0.7889, 0.8642], ["Be", 0.4378, 0.9328, 0.7907], ["Be", 0.501, 0.2485, 0.7615], ["N", 0.8695, 0.4569, 0.8815], ["N", 0.1869, 0.8201, 0.9597], ["Be", 0.3696, 0.2056, 0.8148], ["Be", 0.5253, 0.4885, 0.7107], ["O", 0.9043, 0.5943, 0.698], ["Be", 0.3402, 0.9288, 0.9439], ["Be", 0.7042, 0.7674, 0.7292], ["Be", 0.9836, 0.1721, 0.6823], ["N", 0.6057, 0.0455, 0.7986], ["N", 0.5555, 0.0132, 0.6721], ["N", 0.8201, 0.1517, 0.9555], ["Be", 0.025, 0.6915, 0.7612], ["O", 0.4916, 0.4986, 0.9607], ["Be", 0.2092, 0.6044, 0.7404], ["Be", 0.7444, 0.4352, 0.7426], ["Be", 0.784, 0.8644, 0.884], ["O", 0.7041, 0.3384, 0.9589], ["O", 0.2464, 0.7385, 0.7146], ["N", 0.0565, 0.9974, 0.9577], ["N", 0.9606, 0.1829, 0.7199], ["Be", 0.8895, 0.9386, 0.7864], ["O", 0.2438, 0.974, 0.9161], ["O", 0.8433, 0.1488, 0.6665], ["Lu", 0.7749, 0.6078, 0.8686], ["Be", 0.3747, 0.8329, 0.8455], ["Be", 0.0202, 0.886, 0.8688], ["Be", 0.5482, 0.2516, 0.8511], ["Be", 0.5544, 0.1034, 0.8264], ["Be", 0.078, 0.3328, 0.7324], ["Be", 0.6267, 0.5395, 0.9434], ["O", 0.7149, 0.7703, 0.8579], ["Be", 0.1425, 0.7843, 0.7049], ["Lu", 0.1096, 0.4749, 0.7996], ["O", 0.8147, 0.5628, 0.8114], ["O", 0.0674, 0.8022, 0.7321], ["N", 0.6683, 0.1699, 0.9088], ["Be", 0.1523, 0.0879, 0.6841], ["O", 0.0076, 0.3473, 0.9143], ["O", 0.8356, 0.7804, 0.7921], ["O", 0.3567, 0.4893, 0.9121], ["Be", 0.7404, 0.512, 0.6864], ["Be", 0.5265, 0.864, 0.8952], ["O", 0.686, 0.1076, 0.7394], ["Be", 0.8398, 0.8485, 0.6804], ["O", 0.84, 0.8011, 0.7147], ["Be", 0.7624, 0.6111, 0.7825], ["Be", 0.2631, 0.8313, 0.8988], ["Be", 0.7402, 0.2927, 0.8827], ["O", 0.3661, 0.38, 0.7191], ["Be", 0.503, 0.7222, 0.7388], ["Be", 0.9582, 0.7095, 0.6743], ["O", 0.3687, 0.222, 0.7806], ["Be", 0.6579, 0.9209, 0.7955], ["O", 0.163, 0.0271, 0.8654], ["O", 0.7778, 0.6044, 0.9599], ["Lu", 0.2067, 0.002, 0.7589], ["O", 0.3121, 0.5412, 0.8157], ["Be", 0.4862, 0.6327, 0.6815], ["Be", 0.2023, 0.071, 0.8987], ["Be", 0.1054, 0.4122, 0.6821], ["O", 0.0292, 0.0562, 0.77], ["O", 0.0608, 0.2488, 0.8149], ["O", 0.603, 0.5686, 0.7782], ["O", 0.1159, 0.2792, 0.9602], ["Be", 0.827, 0.4893, 0.9542], ["O", 0.8225, 0.7001, 0.6633], ["O", 0.8711, 0.1532, 0.8729], ["Be", 0.4584, 0.4208, 0.8488], ["Be", 0.1532, 0.9341, 0.9454], ["Be", 0.2829, 0.4545, 0.7336], ["O", 0.2095, 0.1972, 0.9151], ["O", 0.6456, 0.4539, 0.7153], ["Lu", 0.5957, 0.2069, 0.6986]]}, "structure_after_r2scan": {"lattice_angstrom": [[9.567, 5.524, 0.0], [-9.567, 5.524, 0.0], [0.0, 0.0, 44.667]], "sites_fractional": [["Ga", 0.0044, 0.5002, 0.6269], ["Ga", 0.1661, 0.8342, 0.6294], ["Ga", 0.0029, 0.0054, 0.6274], ["Ga", 0.1634, 0.3297, 0.6278], ["Ga", 0.3416, 0.6717, 0.6297], ["Ga", 0.3343, 0.1713, 0.6329], ["Ga", 0.4948, 0.4974, 0.6274], ["Ga", 0.6703, 0.8374, 0.6268], ["Ga", 0.5073, 0.0058, 0.6305], ["Ga", 0.6704, 0.3416, 0.6268], ["Ga", 0.8313, 0.6754, 0.6227], ["Ga", 0.8376, 0.1716, 0.6252], ["N", 0.1717, 0.6708, 0.6151], ["N", 0.3356, 0.0026, 0.6171], ["N", 0.1703, 0.1666, 0.6132], ["N", 0.3307, 0.5009, 0.6135], ["N", 0.5046, 0.8391, 0.6135], ["N", 0.4993, 0.3338, 0.6141], ["N", 0.6589, 0.666, 0.6126], ["N", 0.8365, 0.0017, 0.6122], ["N", 0.6697, 0.1739, 0.6135], ["N", 0.8397, 0.5084, 0.6136], ["N", 0.006, 0.8403, 0.6126], ["N", 0.0014, 0.3359, 0.6118], ["Ga", 0.1683, 0.6678, 0.5708], ["Ga", 0.334, 0.0012, 0.5719], ["Ga", 0.1678, 0.1668, 0.5703], ["Ga", 0.3324, 0.5003, 0.5703], ["Ga", 0.5002, 0.8342, 0.5703], ["Ga", 0.4986, 0.3325, 0.5705], ["Ga", 0.664, 0.6664, 0.5691], ["Ga", 0.8341, 0.9999, 0.5692], ["Ga", 0.6662, 0.1668, 0.5701], ["Ga", 0.8344, 0.5002, 0.5696], ["Ga", 0.0026, 0.8359, 0.5694], ["Ga", 0.0008, 0.3335, 0.5691], ["N", 0.0, 0.5, 0.5557], ["N", 0.1667, 0.8333, 0.5557], ["N", 0.0, 0.0, 0.5557], ["N", 0.1667, 0.3333, 0.5557], ["N", 0.3333, 0.6667, 0.5557], ["N", 0.3333, 0.1667, 0.5557], ["N", 0.5, 0.5, 0.5557], ["N", 0.6667, 0.8333, 0.5557], ["N", 0.5, 0.0, 0.5557], ["N", 0.6667, 0.3333, 0.5557], ["N", 0.8333, 0.6667, 0.5557], ["N", 0.8333, 0.1667, 0.5557], ["Ga", 0.0, 0.5, 0.5119], ["Ga", 0.1667, 0.8333, 0.5119], ["Ga", 0.0, 0.0, 0.5119], ["Ga", 0.1667, 0.3333, 0.5119], ["Ga", 0.3333, 0.6667, 0.5119], ["Ga", 0.3333, 0.1667, 0.5119], ["Ga", 0.5, 0.5, 0.5119], ["Ga", 0.6667, 0.8333, 0.5119], ["Ga", 0.5, 0.0, 0.5119], ["Ga", 0.6667, 0.3333, 0.5119], ["Ga", 0.8333, 0.6667, 0.5119], ["Ga", 0.8333, 0.1667, 0.5119], ["N", 0.1667, 0.6667, 0.4975], ["N", 0.3333, 1.0, 0.4975], ["N", 0.1667, 0.1667, 0.4975], ["N", 0.3333, 0.5, 0.4975], ["N", 0.5, 0.8333, 0.4975], ["N", 0.5, 0.3333, 0.4975], ["N", 0.6667, 0.6667, 0.4975], ["N", 0.8333, 1.0, 0.4975], ["N", 0.6667, 0.1667, 0.4975], ["N", 0.8333, 0.5, 0.4975], ["N", 0.0, 0.8333, 0.4975], ["N", 1.0, 0.3333, 0.4975], ["Ga", 0.1667, 0.6667, 0.4537], ["Ga", 0.3333, 1.0, 0.4537], ["Ga", 0.1667, 0.1667, 0.4537], ["Ga", 0.3333, 0.5, 0.4537], ["Ga", 0.5, 0.8333, 0.4537], ["Ga", 0.5, 0.3333, 0.4537], ["Ga", 0.6667, 0.6667, 0.4537], ["Ga", 0.8333, 1.0, 0.4537], ["Ga", 0.6667, 0.1667, 0.4537], ["Ga", 0.8333, 0.5, 0.4537], ["Ga", 0.0, 0.8333, 0.4537], ["Ga", 1.0, 0.3333, 0.4537], ["N", 0.0, 0.5, 0.4394], ["N", 0.1667, 0.8333, 0.4394], ["N", 0.0, 0.0, 0.4394], ["N", 0.1667, 0.3333, 0.4394], ["N", 0.3333, 0.6667, 0.4394], ["N", 0.3333, 0.1667, 0.4394], ["N", 0.5, 0.5, 0.4394], ["N", 0.6667, 0.8333, 0.4394], ["N", 0.5, 0.0, 0.4394], ["N", 0.6667, 0.3333, 0.4394], ["N", 0.8333, 0.6667, 0.4394], ["N", 0.8333, 0.1667, 0.4394], ["Ga", 0.0, 0.5, 0.3956], ["Ga", 0.1667, 0.8333, 0.3956], ["Ga", 0.0, 0.0, 0.3956], ["Ga", 0.1667, 0.3333, 0.3956], ["Ga", 0.3333, 0.6667, 0.3956], ["Ga", 0.3333, 0.1667, 0.3956], ["Ga", 0.5, 0.5, 0.3956], ["Ga", 0.6667, 0.8333, 0.3956], ["Ga", 0.5, 0.0, 0.3956], ["Ga", 0.6667, 0.3333, 0.3956], ["Ga", 0.8333, 0.6667, 0.3956], ["Ga", 0.8333, 0.1667, 0.3956], ["N", 0.1667, 0.6667, 0.3812], ["N", 0.3333, 1.0, 0.3812], ["N", 0.1667, 0.1667, 0.3812], ["N", 0.3333, 0.5, 0.3812], ["N", 0.5, 0.8333, 0.3812], ["N", 0.5, 0.3333, 0.3812], ["N", 0.6667, 0.6667, 0.3812], ["N", 0.8333, 1.0, 0.3812], ["N", 0.6667, 0.1667, 0.3812], ["N", 0.8333, 0.5, 0.3812], ["N", 0.0, 0.8333, 0.3812], ["N", 1.0, 0.3333, 0.3812], ["H", 0.3333, 1.0, 0.3584], ["H", 0.1667, 0.1667, 0.3584], ["H", 0.3333, 0.5, 0.3584], ["H", 0.5, 0.8333, 0.3584], ["H", 0.6667, 0.6667, 0.3584], ["H", 0.6667, 0.1667, 0.3584], ["H", 0.8333, 0.5, 0.3584], ["H", 0.0, 0.8333, 0.3584], ["H", 1.0, 0.3333, 0.3584], ["Ga", 0.9992, 0.5012, 0.9971], ["Ga", 0.1628, 0.823, 0.0007], ["Ga", 0.0065, 0.9969, 0.9989], ["Ga", 0.1569, 0.3271, 0.0007], ["Ga", 0.3327, 0.6639, 0.999], ["Ga", 0.3323, 0.1624, 0.0073], ["Ga", 0.4959, 0.4977, 0.0021], ["Ga", 0.6716, 0.8376, 0.0001], ["Ga", 0.4963, 0.0047, 0.9988], ["Ga", 0.6681, 0.3263, 0.0003], ["Ga", 0.8238, 0.655, 0.0029], ["Ga", 0.8315, 0.1613, 0.998], ["N", 0.1677, 0.6599, 0.015], ["N", 0.3287, 0.9949, 0.0159], ["N", 0.1674, 0.1662, 0.0155], ["N", 0.3274, 0.4944, 0.0142], ["N", 0.5003, 0.8358, 0.0121], ["N", 0.5016, 0.3311, 0.014], ["N", 0.6621, 0.6662, 0.015], ["N", 0.8407, 0.0007, 0.0145], ["N", 0.6648, 0.161, 0.0147], ["N", 0.8299, 0.4941, 0.0157], ["N", 0.994, 0.8237, 0.0144], ["N", 0.9941, 0.3323, 0.014], ["Ga", 0.1662, 0.6646, 0.0579], ["Ga", 0.333, 0.9977, 0.0592], ["Ga", 0.165, 0.1667, 0.0591], ["Ga", 0.3315, 0.4994, 0.058], ["Ga", 0.4999, 0.8339, 0.057], ["Ga", 0.5022, 0.3344, 0.0588], ["Ga", 0.6668, 0.6678, 0.0586], ["Ga", 0.8348, 0.0011, 0.0577], ["Ga", 0.667, 0.1657, 0.0579], ["Ga", 0.8341, 0.4992, 0.0585], ["Ga", 0.9993, 0.8325, 0.058], ["Ga", 0.9981, 0.3337, 0.0573], ["N", 0.0, 0.5, 0.0725], ["N", 0.1667, 0.8333, 0.0725], ["N", 0.0, 0.0, 0.0725], ["N", 0.1667, 0.3333, 0.0725], ["N", 0.3333, 0.6667, 0.0725], ["N", 0.3333, 0.1667, 0.0725], ["N", 0.5, 0.5, 0.0725], ["N", 0.6667, 0.8333, 0.0725], ["N", 0.5, 0.0, 0.0725], ["N", 0.6667, 0.3333, 0.0725], ["N", 0.8333, 0.6667, 0.0725], ["N", 0.8333, 0.1667, 0.0725], ["Ga", 0.0, 0.5, 0.1163], ["Ga", 0.1667, 0.8333, 0.1163], ["Ga", 0.0, 0.0, 0.1163], ["Ga", 0.1667, 0.3333, 0.1163], ["Ga", 0.3333, 0.6667, 0.1163], ["Ga", 0.3333, 0.1667, 0.1163], ["Ga", 0.5, 0.5, 0.1163], ["Ga", 0.6667, 0.8333, 0.1163], ["Ga", 0.5, 0.0, 0.1163], ["Ga", 0.6667, 0.3333, 0.1163], ["Ga", 0.8333, 0.6667, 0.1163], ["Ga", 0.8333, 0.1667, 0.1163], ["N", 0.1667, 0.6667, 0.1306], ["N", 0.3333, 1.0, 0.1306], ["N", 0.1667, 0.1667, 0.1306], ["N", 0.3333, 0.5, 0.1306], ["N", 0.5, 0.8333, 0.1306], ["N", 0.5, 0.3333, 0.1306], ["N", 0.6667, 0.6667, 0.1306], ["N", 0.8333, 1.0, 0.1306], ["N", 0.6667, 0.1667, 0.1306], ["N", 0.8333, 0.5, 0.1306], ["N", 0.0, 0.8333, 0.1306], ["N", 1.0, 0.3333, 0.1306], ["Ga", 0.1667, 0.6667, 0.1744], ["Ga", 0.3333, 1.0, 0.1744], ["Ga", 0.1667, 0.1667, 0.1744], ["Ga", 0.3333, 0.5, 0.1744], ["Ga", 0.5, 0.8333, 0.1744], ["Ga", 0.5, 0.3333, 0.1744], ["Ga", 0.6667, 0.6667, 0.1744], ["Ga", 0.8333, 1.0, 0.1744], ["Ga", 0.6667, 0.1667, 0.1744], ["Ga", 0.8333, 0.5, 0.1744], ["Ga", 0.0, 0.8333, 0.1744], ["Ga", 1.0, 0.3333, 0.1744], ["N", 0.0, 0.5, 0.1888], ["N", 0.1667, 0.8333, 0.1888], ["N", 0.0, 0.0, 0.1888], ["N", 0.1667, 0.3333, 0.1888], ["N", 0.3333, 0.6667, 0.1888], ["N", 0.3333, 0.1667, 0.1888], ["N", 0.5, 0.5, 0.1888], ["N", 0.6667, 0.8333, 0.1888], ["N", 0.5, 0.0, 0.1888], ["N", 0.6667, 0.3333, 0.1888], ["N", 0.8333, 0.6667, 0.1888], ["N", 0.8333, 0.1667, 0.1888], ["Ga", 0.0, 0.5, 0.2326], ["Ga", 0.1667, 0.8333, 0.2326], ["Ga", 0.0, 0.0, 0.2326], ["Ga", 0.1667, 0.3333, 0.2326], ["Ga", 0.3333, 0.6667, 0.2326], ["Ga", 0.3333, 0.1667, 0.2326], ["Ga", 0.5, 0.5, 0.2326], ["Ga", 0.6667, 0.8333, 0.2326], ["Ga", 0.5, 0.0, 0.2326], ["Ga", 0.6667, 0.3333, 0.2326], ["Ga", 0.8333, 0.6667, 0.2326], ["Ga", 0.8333, 0.1667, 0.2326], ["N", 0.1667, 0.6667, 0.2469], ["N", 0.3333, 1.0, 0.2469], ["N", 0.1667, 0.1667, 0.2469], ["N", 0.3333, 0.5, 0.2469], ["N", 0.5, 0.8333, 0.2469], ["N", 0.5, 0.3333, 0.2469], ["N", 0.6667, 0.6667, 0.2469], ["N", 0.8333, 1.0, 0.2469], ["N", 0.6667, 0.1667, 0.2469], ["N", 0.8333, 0.5, 0.2469], ["N", 0.0, 0.8333, 0.2469], ["N", 1.0, 0.3333, 0.2469], ["H", 0.3333, 1.0, 0.2697], ["H", 0.1667, 0.1667, 0.2697], ["H", 0.3333, 0.5, 0.2697], ["H", 0.5, 0.8333, 0.2697], ["H", 0.6667, 0.6667, 0.2697], ["H", 0.6667, 0.1667, 0.2697], ["H", 0.8333, 0.5, 0.2697], ["H", 0.0, 0.8333, 0.2697], ["H", 1.0, 0.3333, 0.2697], ["N", 0.9121, 0.8547, 0.8956], ["Be", 0.7321, 0.2324, 0.942], ["N", 0.3362, 0.9171, 0.7627], ["N", 0.4133, 0.1196, 0.8355], ["O", 0.7031, 0.8699, 0.6692], ["O", 0.5704, 0.3969, 0.8596], ["Be", 0.6486, 0.7316, 0.7862], ["O", 0.3293, 0.3186, 0.8295], ["Be", 0.1751, 0.2896, 0.84], ["Be", 0.4712, 0.8543, 0.6855], ["O", 0.8107, 0.0031, 0.8042], ["Be", 0.7389, 0.9921, 0.9419], ["Be", 0.4008, 0.7059, 0.8109], ["Be", 0.1273, 0.1614, 0.9451], ["N", 0.1595, 0.3443, 0.8711], ["Be", 0.7458, 0.0983, 0.8957], ["Be", 0.6262, 0.9504, 0.7412], ["Be", 0.7715, 0.415, 0.8017], ["Be", 0.9384, 0.7422, 0.8118], ["Be", 0.3295, 0.2137, 0.7132], ["N", 0.6501, 0.835, 0.7575], ["Lu", 0.8258, 0.1683, 0.8284], ["Be", 0.7016, 0.0123, 0.6717], ["O", 0.5633, 0.7644, 0.811], ["N", 0.145, 0.3064, 0.6694], ["Be", 0.115, 0.7359, 0.8484], ["O", 0.3536, 0.6065, 0.7523], ["Be", 0.6518, 0.1654, 0.7711], ["O", 0.6781, 0.3696, 0.6676], ["Be", 0.5672, 0.7407, 0.8481], ["Be", 0.8937, 0.7091, 0.7264], ["O", 0.6376, 0.5866, 0.9108], ["Be", 0.1056, 0.6678, 0.9428], ["Be", 0.9169, 0.4602, 0.6943], ["O", 0.3427, 0.642, 0.9576], ["N", 0.1707, 0.6574, 0.9097], ["Lu", 0.2679, 0.5744, 0.8702], ["Be", 0.2204, 0.7865, 0.786], ["O", 0.8444, 0.603, 0.7553], ["Be", 0.3081, 0.3419, 0.679], ["N", 0.9806, 0.5257, 0.956], ["N", 0.66, 0.3202, 0.7729], ["O", 0.4702, 0.5583, 0.8621], ["O", 0.1144, 0.6207, 0.7667], ["O", 0.4733, 0.0553, 0.96], ["O", 0.0949, 0.5874, 0.8434], ["Be", 0.0309, 0.1029, 0.7358], ["N", 0.3818, 0.694, 0.6717], ["Be", 0.2527, 0.6282, 0.6946], ["O", 0.5534, 0.6515, 0.7141], ["Lu", 0.8641, 0.8178, 0.9396], ["Be", 0.279, 0.0101, 0.8538], ["O", 0.9945, 0.01, 0.6707], ["O", 0.6982, 0.9422, 0.906], ["N", 0.1602, 0.3487, 0.7633], ["O", 0.2544, 0.8594, 0.8634], ["Be", 0.4994, 0.5519, 0.8956], ["O", 0.1579, 0.0964, 0.7203], ["O", 0.4311, 0.1784, 0.7311], ["O", 0.663, 0.2165, 0.8504], ["Be", 0.9366, 0.4785, 0.8493], ["O", 0.465, 0.4914, 0.6695], ["O", 0.8203, 0.3353, 0.7137], ["Be", 0.8288, 0.2061, 0.7242], ["Be", 0.0766, 0.21, 0.7835], ["Be", 0.3833, 0.5357, 0.9457], ["O", 0.9911, 0.7687, 0.8465], ["O", 0.4939, 0.8576, 0.7212], ["Be", 0.0012, 0.4948, 0.9084], ["O", 0.1109, 0.8016, 0.6716], ["Be", 0.0081, 0.2796, 0.8855], ["Be", 0.9801, 0.2822, 0.945], ["O", 0.8864, 0.3843, 0.8168], ["Be", 0.528, 0.0531, 0.9257], ["Be", 0.3624, 0.8547, 0.7345], ["N", 0.4172, 0.884, 0.9186], ["O", 0.0762, 0.8003, 0.7902], ["O", 0.0155, 0.4759, 0.6681], ["N", 0.3312, 0.8012, 0.8118], ["N", 0.3148, 0.189, 0.6747], ["O", 0.7108, 0.8598, 0.9593], ["Be", 0.2364, 0.341, 0.901], ["Be", 0.3161, 0.7198, 0.9305], ["N", 0.1599, 0.4815, 0.7145], ["Lu", 0.3767, 0.4414, 0.7857], ["N", 0.467, 0.7947, 0.8644], ["Be", 0.4328, 0.9364, 0.7913], ["Be", 0.4906, 0.2446, 0.7628], ["N", 0.867, 0.4625, 0.8819], ["N", 0.1847, 0.8222, 0.9598], ["Be", 0.3629, 0.2069, 0.8161], ["Be", 0.5172, 0.4894, 0.7121], ["O", 0.8907, 0.5886, 0.6977], ["Be", 0.3377, 0.9318, 0.9441], ["Be", 0.6986, 0.7711, 0.7297], ["Be", 0.9809, 0.1677, 0.6821], ["N", 0.601, 0.0496, 0.7988], ["N", 0.5509, 0.0117, 0.6722], ["N", 0.818, 0.1544, 0.9556], ["Be", 0.0188, 0.693, 0.7619], ["O", 0.4898, 0.5015, 0.9609], ["Be", 0.2027, 0.605, 0.7409], ["Be", 0.7214, 0.4466, 0.7469], ["Be", 0.7824, 0.8727, 0.8842], ["O", 0.7023, 0.3409, 0.9593], ["O", 0.2408, 0.7375, 0.7151], ["N", 0.0567, 0.0014, 0.958], ["N", 0.9561, 0.1775, 0.7198], ["Be", 0.8853, 0.942, 0.7874], ["O", 0.2422, 0.9785, 0.9163], ["O", 0.8405, 0.1479, 0.6662], ["Lu", 0.7695, 0.6105, 0.8683], ["Be", 0.3718, 0.8392, 0.846], ["Be", 0.0179, 0.8938, 0.8685], ["Be", 0.5418, 0.2516, 0.8531], ["Be", 0.5518, 0.1101, 0.8266], ["Be", 0.0694, 0.329, 0.7329], ["Be", 0.6255, 0.5456, 0.9434], ["O", 0.7136, 0.7771, 0.8583], ["Be", 0.1396, 0.786, 0.7053], ["Lu", 0.1028, 0.4751, 0.8002], ["O", 0.8067, 0.565, 0.8133], ["O", 0.0594, 0.7987, 0.7321], ["N", 0.664, 0.1741, 0.9093], ["Be", 0.1491, 0.0879, 0.6848], ["O", 0.0035, 0.3517, 0.9146], ["O", 0.831, 0.7847, 0.7935], ["O", 0.3558, 0.4945, 0.9125], ["Be", 0.728, 0.4912, 0.6898], ["Be", 0.5226, 0.8686, 0.8955], ["O", 0.6815, 0.1095, 0.7398], ["Be", 0.8378, 0.8534, 0.6806], ["O", 0.8344, 0.8041, 0.7152], ["Be", 0.7566, 0.6184, 0.7849], ["Be", 0.2605, 0.8344, 0.899], ["Be", 0.7377, 0.2982, 0.8833], ["O", 0.3584, 0.3798, 0.7191], ["Be", 0.4954, 0.722, 0.7394], ["Be", 0.9521, 0.7094, 0.6749], ["O", 0.3599, 0.2198, 0.7818], ["Be", 0.6528, 0.9253, 0.7958], ["O", 0.1609, 0.0336, 0.8657], ["O", 0.7759, 0.6062, 0.9601], ["Lu", 0.2, 0.0015, 0.7595], ["O", 0.3068, 0.5456, 0.8165], ["Be", 0.4808, 0.6319, 0.682], ["Be", 0.1998, 0.0757, 0.899], ["Be", 0.1006, 0.411, 0.6825], ["O", 0.0243, 0.056, 0.7707], ["O", 0.0564, 0.25, 0.8158], ["O", 0.597, 0.5718, 0.7794], ["O", 0.1141, 0.2835, 0.9604], ["Be", 0.8251, 0.4912, 0.9547], ["O", 0.8323, 0.7217, 0.6625], ["O", 0.8682, 0.1566, 0.8738], ["Be", 0.4528, 0.4219, 0.8503], ["Be", 0.1516, 0.9368, 0.9453], ["Be", 0.2737, 0.4531, 0.7342], ["O", 0.2102, 0.2029, 0.9157], ["O", 0.6358, 0.4536, 0.718], ["Lu", 0.5906, 0.2, 0.7003]]}, "definitions": "The barrier for holes is the channel's valence edge less the insulator's, and that for electrons is the insulator's conduction edge less the channel's. By our own rule, the glass's valence edge passes over one filled level for every 20 anions, which in oxides usually puts it 0.2 to 0.7 eV under the highest, and with nitrogen can put it further. Its conduction edge passes over up to as many empty levels that are spread over fewer than ten atoms.", "run_times": ["r²SCAN and HSE06 on the channel's crystal (4 atoms): 11 s on 16 vCPUs (Intel Xeon).", "melt, quench and vibrations of the glass with PET-MAD, 6 runs (153 atoms): 3,536 to 4,282 s each on 4 vCPUs (AMD EPYC).", "r²SCAN relaxation of the glass in the DFT code, 6 runs (153 atoms): 124 to 313 s each on 16 vCPUs (AMD EPYC, Intel Xeon).", "levels of the glass in the DFT code, once with HSE06 and twice with dielectric-dependent PBE0, 6 runs (153 atoms): 223 to 587 s each on 16 vCPUs (AMD EPYC).", "melt and quench of the insulator on the channel with PET-MAD, 10 runs (329 atoms): 925 to 2,318 s each on 16 vCPUs (AMD EPYC, Intel Xeon).", "r²SCAN relaxation of the stack in the DFT code, 10 runs (419 atoms): 372 to 817 s each on 16 vCPUs (AMD EPYC)."]}